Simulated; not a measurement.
{"formula": "Ge(SH)2S", "space_group": "Imm2", "property": "refractive index and optical absorption", "method": {"name": "r²SCAN+rVV10 by independent particles, moved to HSE06's gap, without excitons, local fields, phonons or spin–orbit coupling", "program": "dft", "known_error": "In our tests on 54 crystals with direct gaps over 1.2 eV, it missed the refractive index measured below the gap by 3% on average, while Abbe numbers were about a quarter too high, and absorption near the edge was often only half the measured."}, "notes": ["Local fields would lower the index and the absorption most for light polarised perpendicular to its chains.", "The onsets share the error of HSE06's gap. In our tests on 150 semiconductors to which it gave 1 to 4 eV, HSE06 missed the measured gap by 0.3 eV on average, and was up to about 1 eV too narrow in ionic ones.", "Coordinates of k are in the reciprocal axes of the conventional cell.", "The remaining notes are on the crystal's structure and ground state.", "The gap in r²SCAN+rVV10 is typically 20 to 30% too narrow, by our tests."], "values": {"refractive_index_at_long_wavelengths": 2.13, "electronic_permittivity": 4.55, "refractive_index_at_589_nm": 2.22, "refractive_index_at_589_nm_by_polarisation": {"along a": 2.27, "along b": 2.16, "along c": 2.22}, "birefringence_at_long_wavelengths": 0.059, "birefringence_at_589_nm": 0.105, "abbe_number": null, "onset_of_direct_absorption_at_1_per_μm_eV": 2.72, "onset_above_band_gap_eV": 0.4, "onset_of_direct_absorption_at_10_per_μm_eV": 4.86, "direct_absorption_at_589_nm_per_μm": 0, "efficiency_of_an_ideal_solar_cell_0.5_μm_thick_by_direct_absorption_percent": 7.1}, "structure": {"cell": {"a": 3.546, "b": 10.941, "c": 5.658}, "sites": [["Ge", "2a", 0, 0, 0], ["H", "4d", 0, 0.2399, 0.0592], ["S", "2b", 0, 0.5, 0.2498], ["S", "4d", 0, 0.1588, 0.2393]], "relaxed_in": "r²SCAN+rVV10", "starting_structure": "a calculated one from the Alexandria database"}, "ground_state": {"method": "r²SCAN+rVV10", "program": "dft", "energy_above_hull_meV_per_atom": 24, "magnetic_order": "none"}, "notes_on_the_results": {"notes": ["Every transition is moved up by 0.81 eV, which makes the least direct gap 2.42 eV, as in HSE06. The band gap in HSE06 is 2.32 eV, and without phonons nothing is absorbed between the two.", "The transition across r²SCAN+rVV10's least direct gap, at a point near k = (0, 1, 0.27), is forbidden or nearly so: its Kane energy 2|p|²/m is under 0.01 eV. The first transition at that point whose mean Kane energy is 1 eV or more lies 2.45 eV higher.", "Some polarisation reaches 1 per μm at 2.64 eV, and at 3.94 eV all of them do, a spread of 1.31 eV. By axis, it is first reached at 2.64 eV along a, 3.84 eV along b and 3.94 eV along c. In between, the strongest absorption falls back to 1.7 per μm, at 3.85 eV.", "Up to 9 eV, the mean ε₂, smoothed by 0.1 eV, has peaks of 0.62 at 3.1 eV, 9.5 at 6.9 eV and 6.0 at 8.8 eV.", "The mean index rises by 0.0896 from 656 to 486 nm, for an Abbe number of 13.6, which doesn't count, since the crystal absorbs at or near those wavelengths.", "Sunlight (AM1.5G) offers 8.6 mA/cm² above the band gap of 2.32 eV, of which a film 500 nm thick on a mirror, with no reflection at its front, absorbs 3.9 by direct transitions. With only the radiative loss of a perfect absorber with that gap, a film's efficiency would be 7.1%."]}, "run_times": {"this_property": ["HSE06 single point with band energies (6 atoms, 135 k-points, bands at 4 k-points): 15 s on 16 vCPUs (Intel Xeon).", "r²SCAN+rVV10 single point with independent-particle optics (6 atoms, 144 k-points, 40 bands, k·p interpolation between the k-points): 59 s on 4 vCPUs (Intel Xeon).", "r²SCAN+rVV10 single point with independent-particle optics (6 atoms, 144 k-points, 1 k-point for the optics, 11 empty bands): 35 s on 4 vCPUs (Intel Xeon).", "Together these used 10 vCPU-minutes."]}}